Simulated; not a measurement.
{"formula": "InAl3P4", "space_group": "P-43m", "property": "point defect", "of": {"defect": "Mg on Al's site"}, "method": {"name": "HSE06 supercell at one k-point, with the atoms relaxed from where r²SCAN left them after a search in PBEsol, and corrected for its size", "program": "VASP 6.6.1, with our DFT code for the band gap and the permittivities, and pydefect 0.10.1 for the correction", "known_error": "Only two deep acceptors' levels were checked, which were 0.06 and 0.13 eV deeper than measured; it binds localised holes less deeply than our study in r²SCAN, by up to 2 eV in the widest gaps; those tests had no relaxation in the hybrid."}, "notes": ["Charges from +1 to −1 were calculated, in a supercell of 48 atoms whose images lie 9.7 Å apart. There, at one mean-value k-point, away from Γ, VASP relaxed eight defect structures with PBEsol, and then, with r²SCAN, the best at each charge that the defect held. A relaxation stops, often at its first step in the second functional, once it is predicted to gain under 4 meV more in the first or 8 meV in the second, and that gain is counted. One that runs out of steps may have up to 50 meV left. The size correction (after Kumagai and Oba) uses a static permittivity of 10.2.", "Only the nearest neighbours are listed, so longer bonds may be left out.", "The remaining notes are on the crystal's structure and ground state.", "The gap in r²SCAN is typically 20 to 30% too narrow, by our tests."], "caution": "Some of these results are doubtful; see the notes after them.", "values": {"host_band_gap_eV": 2.41, "stable_charges": [0, -1], "further_charges_may_be_stable": true, "transition_levels": [{"charges": "0/-1", "above_valence_band_eV": 0.14, "below_conduction_band_eV": 2.27, "kind": "shallow acceptor"}]}, "structure": {"cell": {"a": 5.58}, "sites": [["In", "1a", 0, 0, 0], ["Al", "3c", 0, 0.5, 0.5], ["P", "4e", 0.261, 0.261, 0.261]], "relaxed_in": "r²SCAN", "starting_structure": "an ordered model of a disordered alloy, made by putting other elements into a structure from the Materials Project or the Crystallography Open Database and relaxing it with the learned potential PET-OMat"}, "ground_state": {"method": "r²SCAN", "program": "our DFT code", "energy_above_hull_meV_per_atom": 12, "magnetic_order": "none"}, "notes_on_the_results": {"notes": ["VASP then relaxed the perfect cell and four of the defect's structures in HSE06, on the same lattice. The perfect cell's atoms moved by up to 0.01 Å, which gained 0.00 eV, and the defect's structures were given the same moves beforehand. The valence-band top is the perfect cell's highest level, moved by r²SCAN's step from its k-point to the true top, and the gap of 2.4 eV is HSE06's by our DFT code.", "With r²SCAN, VASP also ran the states that are stable or nearly so in a larger supercell, of 96 atoms whose images lie 13.7 Å apart, but at a charge of 0, a carrier that was held in the first cell didn't stay localised there. So they all keep the first cell's energies, of which that state's is less sure than usual.", "As the Fermi level rises through the gap, the defect's charge goes from 0 to −1. (0/−1) is shallow: no deeper state of its hole was found, and a hydrogen-like model with a calculated band mass of 1.1 free-electron masses binds it by roughly 0.14 eV. No positive state was found to be stable in the gap (but no starting structure put a second hole into the first one's distortion).", "Counting from the valence-band top, the study from r²SCAN's energies, in the same gap, has (0/−1) at 0.20 eV. That study's energy at a charge of 0 isn't plain r²SCAN's, whose self-interaction tends to spread a carrier. The trapped hole's energy is taken from its orbital, as calculated in the same structure without that carrier. Not all of that study's levels are settled.", "At a charge of −1, it has 4 P at 2.50 Å, where Al had 4 P at 2.38 Å.", "At a charge of +1 it can rearrange, but the best such structure that was found misses being stable by 0.51 eV where it comes nearest: it has 4 P at 2.40 to 2.60 Å, where Al had 4 P at 2.38 Å, and lies 0.5 Å off the site, and 2 P atoms have moved 0.6 to 0.8 Å off their sites.", "The defect's own relaxation in HSE06 gained 0.04 eV at +1, 0.04 eV at 0 and 0.00 eV at −1.", "These further numbers aren't settled. Another state at a charge of 0 isn't counted, since a carrier has a wide orbital, which in so small a cell gains too much by exchange with itself. If it is counted, then by HSE06's own states, at +1, 0 and −1, (0/−1) lies 0.14 eV above the valence-band top. The energy of so spread a hole depends on the cell. At its one k-point, the perfect crystal's highest filled level lies 0.41 eV below the valence-band top, and the hole gains up to 0.13 eV by exchange with itself.", "A shallow level's depth isn't the hybrid's own, since the model takes its mass and permittivity from the study in r²SCAN. HSE06 often makes so wide a gap too narrow, by a few tenths of an eV or, in the widest, by over 2 eV, so levels may lie further from one edge or both than is given, and one just inside the true gap may be missed."]}, "run_times": {"this_property": ["Our DFT code, r²SCAN single point (8 atoms, 54 k-points): 6 s on 4 vCPUs (AMD EPYC).", "Our DFT code, HSE06 single point (8 atoms, 54 k-points): 10 s on 16 vCPUs (AMD EPYC).", "Our DFT code, r²SCAN single point with band energies (8 atoms, 108 k-points, bands at 4 k-points): 5 s on 4 vCPUs (AMD EPYC).", "Our DFT code, r²SCAN DFPT Γ-point phonons, permittivity and Born charges with their ground state (8 atoms, 5×5×5 k-mesh, 5×5×5 k-mesh for the density and further k-points of its own for the field's response): 13 s on 16 vCPUs (AMD EPYC).", "pydefect, finite-size charge corrections, 13 runs: 2 to 3 s each on 4 vCPUs, summing to 27 s.", "Its runs, timed or not, include those on the perfect crystal, and the semilocal search for the defect's structures."]}}